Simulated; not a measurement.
{"material": "amorphous Sc₀.₇Al₀.₃O₁.₅ on SiGe₃", "family": "amorphous insulators on silicon, germanium and other cubic channels", "design": {"channel": "SiGe3", "host": "Sc", "guest": "Al", "share": 0.3, "nitrogen": 0}, "what": "band alignment of amorphous Sc₀.₇Al₀.₃O₁.₅ and SiGe₃(001), as the mean of 10 stacks", "method": "A stack is periodic, with two abrupt interfaces on SiGe₃(001), and has no native oxide, interlayer or hydrogen. No fixed charge is added. The insulator has just enough extra anions to take the electrons of the faces' cut bonds. The channel is an unstrained, ordered cell of eight atoms, and not a random alloy. The insulator was melted and quenched between the faces by the learned potential PET-MAD, with every mass set to 25 u, under restraints that keep the channel whole, its back bonds free of anions, the anions apart and the film unpolarised. Then r²SCAN relaxed it for up to about eight steps at one k-point, with the channel's inner planes held, and lined up the two sides by the potentials at their atoms. The insulator's edges are medians over 6 cells of the glass alone, which PET-MAD quenched and r²SCAN relaxed. They are from PBE0 with 1/ε∞ of exact exchange, in one snapshot of PET-MAD's zero-point and 300 K vibrations. The channel's edges are HSE06's at r²SCAN's lattice, with the valence edge raised as spin–orbit coupling raises r²SCAN's. The code is our DFT code, but for the channel's lattice and spin–orbit shift and the glass's ε∞, which are VASP's. VASP is version 6.6.1, in our patched build r9 for the channel, and our patched build r10 for the permittivity. Stacks and cells of the glass are tested by their structures, with limits of our own, and those that fail are left out of the means. A stack fails if no chain of bonds leads through its insulator, if it holds a molecule of N₂, or if it partly crystallised. A cell of the glass fails for either of the last two reasons, and also counts as partly crystallised if neighbouring cations' bond-order vectors q₆ overlap by over 0.5 on average. One with a bond between two anions is also run in r²SCAN on 2×2×2 k-points, and fails unless it has a gap of at least 0.5 eV there. Any that fail several tests are counted under only one. The method's own check against measurements was made without these tests. PET-MAD gives forces in two ways, as the gradient of its energy and by a quicker direct prediction, which needn't agree with it. The glass alone was quenched with the gradient. The stacks, and the glasses in the method's own check against measurements, were quenched with the direct forces. On average, the middles of the stacks' films are 89% as dense as the glass. In 1 of the 10 stacks that count, the potential bends inside the channel as if that had lost electrons to the film. The optical permittivity is from r²SCAN in VASP.", "check_against_measurements": {"summary": "This method failed its check, against internal photoemission from one group on 12 channels and photoemission from seven groups on silicon. Between channels, a change in the insulator's conduction edge over the channel's valence edge was 0.68 eV off (root mean square), where 0.5 was allowed and predicting no change gives 0.70. A change of insulator was 0.69 eV off for electrons, against 0.64, and 0.87 for holes, against 0.92. Without silica, both were about twice as far off as predicting no change. Against internal photoemission, the conduction edges of insulators other than silica lay 0.5 eV too low on silicon, on average, and 0.5 eV too high on germanium. Barriers for holes were 0.7 eV too high on average, and Al₂O₃'s and HfO₂'s on silicon 0.9 to 2.3 eV too high. Nine of the alloy channels weren't compared, SiGe among them. The channel's gap, which the barrier for electrons subtracts, is unchecked, as are the density, the permittivity and the bonds.", "properties": {}}, "caveats": ["The potential feels no long-range field, and it sets where the ions near the interface end up, and so the interface's dipole. Melting eight pairs again in r²SCAN moved their mean barriers by up to 0.7 eV, and the standard errors leave that out.", "A stack has a gap if r²SCAN gives it over 0.3 eV at its one k-point. The others are averaged in, and the mean is unsound if they are the majority.", "By our own rule, a cell is partly crystallised if its cations' strongest Bragg peak is over half a perfect crystal's. Glassy ones have 0.15 to 0.4 of it, and some lie between.", "The hybrid's gaps of these glasses can miss those of real films by about 2 eV either way. Silica's is 9.9 eV against a measured 8.9 (Afanas'ev and Stesmans, 2000)."], "percent_of_stacks_with_a_gap": 90.0, "channel_gap_ev": 0.817, "values": {"electron_barrier_ev": 2.647, "hole_barrier_ev": 2.789, "insulator_gap_ev": 6.253, "density_g_cm3": 3.483, "optical_permittivity": 3.746}, "standard_errors_of_sampling": {"electron_barrier_ev": 0.158, "hole_barrier_ev": 0.109, "insulator_gap_ev": 0.133, "density_g_cm3": 0.03, "optical_permittivity": 0.035}, "standard_deviation_between_stacks_ev": 0.335, "with_the_glass_edges_from": {"r2scan": {"electron_barrier_ev": 1.83, "hole_barrier_ev": 1.767}, "hse06": {"electron_barrier_ev": 2.308, "hole_barrier_ev": 2.484}, "dielectric_dependent_pbe0_at_rest": {"electron_barrier_ev": 2.732, "hole_barrier_ev": 2.981}}, "tests_of_the_structures": {"stacks": {"calculated": 10, "passed": 10}, "cells_of_the_glass": {"calculated": 6, "passed": 6}}, "definitions": "The barrier for holes is the channel's valence edge less the insulator's, and that for electrons is the insulator's conduction edge less the channel's. By our own rule, the glass's valence edge passes over one filled level for every 20 anions, which in oxides usually puts it 0.2 to 0.7 eV under the highest, and with nitrogen can put it further. Its conduction edge passes over up to as many empty levels that are spread over fewer than ten atoms.", "run_times": ["r²SCAN and HSE06 on the channel's crystal in our DFT code (8 atoms): 227 s on 16 vCPUs (AMD EPYC).", "melt and quench of the insulator on the channel with PET-MAD, 10 runs (239 atoms): 476 to 1,317 s each on 16 vCPUs (AMD EPYC, Intel Xeon).", "r²SCAN relaxation of the stack in our DFT code, 10 runs (239 atoms): 188 to 323 s each on 16 vCPUs (AMD EPYC, Intel Xeon).", "melt, quench and vibrations of the glass with PET-MAD, on its energy's gradient, 6 runs (110 atoms): 1,768 to 1,846 s each on 4 vCPUs (Intel Xeon).", "r²SCAN relaxation of the glass in our DFT code, 6 runs (110 atoms): 106 to 324 s each on 16 vCPUs (AMD EPYC, Intel Xeon).", "levels of the glass in our DFT code, once with HSE06 and twice with dielectric-dependent PBE0, 6 runs (110 atoms): 231 to 377 s each on 16 vCPUs (AMD EPYC, Intel Xeon)."]}